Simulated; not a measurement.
{"formula": "YCuHfS4", "space_group": "Imma", "property": "Bader charges", "method": {"name": "r²SCAN, with Bader's analysis of the density", "program": "our DFT code", "known_error": "In our tests on over 100 crystals, our DFT code's and VASP's mean charges of an element differed by 0.01 e in the median, and by about 0.3 e at most, in perchlorates, where our DFT code's match a calculation with all the electrons."}, "notes": ["A Bader charge is not an oxidation state: in a salt it's usually smaller, and in an alloy it also counts how the atoms share the space.", "Our own script averages the atoms' charges, and gives any maximum of the density on a bond between two like atoms of a non-metal or metalloid to those atoms.", "The values leave out spin–orbit coupling.", "The remaining notes are on the crystal's structure and ground state.", "r²SCAN puts Cu's and Ag's filled d levels too high, so such a compound's gap is typically 0.6 to 1.1 eV too narrow, and can close."], "values": {"mean_charges_e": {"Y": 2.0, "Cu": 0.62, "Hf": 2.23, "S": -1.21}, "mean_basin_volumes_Å3": {"Y": 13.9, "Cu": 15.1, "Hf": 12.4, "S": 27.3}}, "structure": {"cell": {"a": 7.431, "b": 7.594, "c": 10.681}, "sites": [["Y", "4a", 0, 0, 0], ["Cu", "4e", 0, 0.25, 0.6212], ["Hf", "4c", 0.25, 0.25, 0.25], ["S", "8h", 0, 0.0138, 0.2552], ["S", "8i", 0.244, 0.25, 0.4873]], "relaxed_in": "r²SCAN", "starting_structure": "a calculated one from the Alexandria database"}, "ground_state": {"method": "r²SCAN", "program": "our DFT code", "energy_above_hull_meV_per_atom": 10, "magnetic_order": "none"}, "run_times": {"this_property": ["Our DFT code, r²SCAN single point with Bader charges (14 atoms, 5×5×5 k-mesh): 26 s on 4 vCPUs (AMD EPYC)."]}}